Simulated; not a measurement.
{"series": "Ge on Zr's site in different crystals", "what_changes": "the host, in order of its band gap", "about": "These values are gathered from the members' own records, and the series may have further members that aren't given here. A pair of members is compared in the methods that have both. The methods disagree on it if two put it in opposite orders, each by more than any stated margin, and it's otherwise too close to tell if one is within that margin. Signs are counted likewise. A percentage is null where the mean size is within the margin. Agreement between methods doesn't show that they're right.", "quantities": [{"quantity": "the donor level, at which it stops being positive, in eV below the conduction-band bottom", "methods_and_checks": ["Each member is one guest atom in a supercell at one k-point, corrected for the cell's size, and usually by a larger cell in r²SCAN, which in narrow gaps has four. With VASP its structures were searched for in PBEsol and relaxed in r²SCAN, with rVV10 where that is named. The hybrids HSE06 and DD-RSH-CAM, in our DFT code, start mainly from those and from each other's, and r²SCAN's levels are set against HSE06's band edges, so the three aren't independent. Spin–orbit coupling is left out. Where an element has several sites, members may be on different ones. A value that isn't settled is left out, and the members' own records have further doubts. On 104 measured levels r²SCAN was 14% of the gap off on average, which passed our mark. It missed on 3d metals on a site and in Ge. On 105 measured levels HSE06 was 13% of the gap off on average, which passed our mark. It missed on 3d metals on a site, on interstitials and in Ge. On 98 measured levels DD-RSH-CAM was 16% of the gap off on average, which passed our mark. It missed on 3d metals on a site, on interstitials, in Ge, on single acceptors, on interstitial hydrogen and on 3d metals. The tests of the method as it's run here weren't blind: the calculation, and our rules for which values count, were refined after results on those cases had been seen, though nothing was fitted to them. In earlier blind tests against measurement, all three passed our mark on hydrogen and missed it on single donors, and r²SCAN passed it on 3d metals and missed it on single acceptors. A level in the gap is never negative, so the tally of signs says nothing here."], "members": [{"member": "PbZrO3 (Pbam)", "note": "It is (+4/0) in r²SCAN. It is (+3/0) in HSE06. It isn't settled in DD-RSH-CAM. The host is probably unstable at 0 K.", "r²SCAN": 3.41, "HSE06": 3.45}, {"member": "ZrO2 (P2_1/c)", "note": "It is (+2/0) in each method.", "r²SCAN": 4.38, "HSE06": 4.27, "DD-RSH-CAM": 4.59}, {"member": "HfZrO4 (Cmmm)", "note": "It rests on a trapped carrier's orbital in r²SCAN.", "r²SCAN": 4.57, "HSE06": 4.86, "DD-RSH-CAM": 4.98}, {"member": "HfZrO4 (P-1)", "note": "It is (+2/0) in HSE06 and DD-RSH-CAM. It rests on a trapped carrier's orbital in r²SCAN.", "r²SCAN": 4.58, "HSE06": 4.51, "DD-RSH-CAM": 4.85}, {"member": "ZrO2 (Pca2_1)", "note": "It is (+2/0) in HSE06 and DD-RSH-CAM. It rests on a trapped carrier's orbital in r²SCAN. It was also given starting structures that our other runs suggested, which other members may have lacked.", "r²SCAN": 4.6, "HSE06": 4.52, "DD-RSH-CAM": 4.83}, {"member": "HfZrO4 (P2_1)", "note": "It is (+2/0) in HSE06 and DD-RSH-CAM. It rests on a trapped carrier's orbital in r²SCAN. It was also given starting structures that our other runs suggested, which other members may have lacked.", "r²SCAN": 4.85, "HSE06": 4.74, "DD-RSH-CAM": 5.06}, {"member": "ZrO2 (P4_2/nmc)", "note": "None is counted, though there may be one, in r²SCAN. It isn't settled in HSE06 and DD-RSH-CAM."}, {"member": "ZrSiO4 (I4_1/amd)", "note": "It is (+2/0) in HSE06 and DD-RSH-CAM. It rests on a trapped carrier's orbital in r²SCAN.", "r²SCAN": 5.51, "HSE06": 5.77, "DD-RSH-CAM": 6.19}], "agreement": {"margin": 0.05, "all methods": {"on_each_member's_sign": {"agree": 7, "disagree": 0}, "on_each_pair's_order": {"agree": 17, "disagree": 1, "too_close_to_tell": 3}}, "HSE06 against r²SCAN": {"on_each_member's_sign": {"agree": 7, "disagree": 0}, "on_each_pair's_order": {"agree": 17, "disagree": 1, "too_close_to_tell": 3}, "mean_difference": 0.0314, "mean_absolute_difference_as_percent_of_the_mean_size": 3.0, "mean_absolute_difference_in_changes_between_members_as_percent_of_their_mean_size": 28.3}, "DD-RSH-CAM against r²SCAN": {"on_each_member's_sign": {"agree": 6, "disagree": 0}, "on_each_pair's_order": {"agree": 12, "disagree": 0, "too_close_to_tell": 3}, "mean_difference": 0.335, "mean_absolute_difference_as_percent_of_the_mean_size": 7.1, "mean_absolute_difference_in_changes_between_members_as_percent_of_their_mean_size": 45.9}}}, {"quantity": "the acceptor level, at which it turns negative, in eV above the valence-band top", "methods_and_checks": ["Each member is one guest atom in a supercell at one k-point, corrected for the cell's size, and usually by a larger cell in r²SCAN, which in narrow gaps has four. With VASP its structures were searched for in PBEsol and relaxed in r²SCAN, with rVV10 where that is named. The hybrids HSE06 and DD-RSH-CAM, in our DFT code, start mainly from those and from each other's, and r²SCAN's levels are set against HSE06's band edges, so the three aren't independent. Spin–orbit coupling is left out. Where an element has several sites, members may be on different ones. A value that isn't settled is left out, and the members' own records have further doubts. On 104 measured levels r²SCAN was 14% of the gap off on average, which passed our mark. It missed on 3d metals on a site and in Ge. On 105 measured levels HSE06 was 13% of the gap off on average, which passed our mark. It missed on 3d metals on a site, on interstitials and in Ge. On 98 measured levels DD-RSH-CAM was 16% of the gap off on average, which passed our mark. It missed on 3d metals on a site, on interstitials, in Ge, on single acceptors, on interstitial hydrogen and on 3d metals. The tests of the method as it's run here weren't blind: the calculation, and our rules for which values count, were refined after results on those cases had been seen, though nothing was fitted to them. In earlier blind tests against measurement, all three passed our mark on hydrogen and missed it on single donors, and r²SCAN passed it on 3d metals and missed it on single acceptors. A level in the gap is never negative, so the tally of signs says nothing here."], "members": [{"member": "PbZrO3 (Pbam)", "note": "It is (0/−2) in r²SCAN and HSE06. It isn't settled in DD-RSH-CAM. The host is probably unstable at 0 K.", "r²SCAN": 3.26, "HSE06": 3.22}, {"member": "ZrO2 (P2_1/c)", "note": "It is (0/−2) in each method.", "r²SCAN": 3.74, "HSE06": 3.76, "DD-RSH-CAM": 4.49}, {"member": "HfZrO4 (Cmmm)", "note": "It is (0/−2) in each method.", "r²SCAN": 3.91, "HSE06": 3.98, "DD-RSH-CAM": 4.82}, {"member": "HfZrO4 (P-1)", "note": "It is (0/−2) in each method.", "r²SCAN": 3.69, "HSE06": 3.8, "DD-RSH-CAM": 4.57}, {"member": "ZrO2 (Pca2_1)", "note": "It is (0/−2) in each method. It was also given starting structures that our other runs suggested, which other members may have lacked.", "r²SCAN": 3.81, "HSE06": 3.84, "DD-RSH-CAM": 4.55}, {"member": "HfZrO4 (P2_1)", "note": "It is (0/−2) in each method. It was also given starting structures that our other runs suggested, which other members may have lacked.", "r²SCAN": 3.78, "HSE06": 3.89, "DD-RSH-CAM": 4.63}, {"member": "ZrO2 (P4_2/nmc)", "note": "It is (0/−2) in each method.", "r²SCAN": 4.39, "HSE06": 4.41, "DD-RSH-CAM": 5.12}, {"member": "ZrSiO4 (I4_1/amd)", "note": "It is (0/−2) in each method.", "r²SCAN": 3.87, "HSE06": 3.76, "DD-RSH-CAM": 4.75}], "agreement": {"margin": 0.05, "all methods": {"on_each_member's_sign": {"agree": 8, "disagree": 0}, "on_each_pair's_order": {"agree": 19, "disagree": 2, "too_close_to_tell": 7}}, "HSE06 against r²SCAN": {"on_each_member's_sign": {"agree": 8, "disagree": 0}, "on_each_pair's_order": {"agree": 19, "disagree": 2, "too_close_to_tell": 7}, "mean_difference": 0.0262, "mean_absolute_difference_as_percent_of_the_mean_size": 1.7, "mean_absolute_difference_in_changes_between_members_as_percent_of_their_mean_size": 26.0}, "DD-RSH-CAM against r²SCAN": {"on_each_member's_sign": {"agree": 7, "disagree": 0}, "on_each_pair's_order": {"agree": 16, "disagree": 0, "too_close_to_tell": 5}, "mean_difference": 0.82, "mean_absolute_difference_as_percent_of_the_mean_size": 21.1, "mean_absolute_difference_in_changes_between_members_as_percent_of_their_mean_size": 37.5}}}, {"quantity": "formation energy from the elements at 0 K, with the Fermi level in mid-gap, in eV", "methods_and_checks": ["The guest comes from its element at 0 K, and any atom that it replaces returns to its own, so no compound limits their chemical potentials. The Fermi level is in the middle of HSE06's gap, and each method has its own lowest charge there. The elements have r²SCAN's structures and magnetic orders in each method, but for weak moments and moves worth under 0.05 eV, and any change that r²SCAN found in a larger supercell is added in each. Unless it's noted otherwise, the r²SCAN and rev-vdW-DF2 values are VASP's, shifted by our DFT code's difference from it on single points in r²SCAN. The HSE06 value comes from the same code and supercells as its levels, with no dispersion forces. The rev-vdW-DF2 value comes from single points in VASP on r²SCAN's structures and spins, at each charge within 0.5 eV of the lowest in r²SCAN. HSE06's and rev-vdW-DF2's formation energies haven't been checked against measurements."], "members": [{"member": "PbZrO3 (Pbam)", "note": "HSE06's value rests on elemental Zr, and a hybrid is poorly suited to a metal with partly filled d bands. The host is probably unstable at 0 K.", "r²SCAN": 6.18, "HSE06": 6.12, "rev-vdW-DF2": 5.88}, {"member": "ZrO2 (P2_1/c)", "note": "HSE06's value rests on elemental Zr, and a hybrid is poorly suited to a metal with partly filled d bands.", "r²SCAN": 7.09, "HSE06": 7.03, "rev-vdW-DF2": 6.75}, {"member": "HfZrO4 (Cmmm)", "note": "HSE06's value rests on elemental Zr, and a hybrid is poorly suited to a metal with partly filled d bands.", "r²SCAN": 6.48, "HSE06": 6.51, "rev-vdW-DF2": 6.05}, {"member": "HfZrO4 (P-1)", "note": "HSE06's value rests on elemental Zr, and a hybrid is poorly suited to a metal with partly filled d bands.", "r²SCAN": 7.12, "HSE06": 7.06, "rev-vdW-DF2": 6.75}, {"member": "ZrO2 (Pca2_1)", "note": "HSE06's value rests on elemental Zr, and a hybrid is poorly suited to a metal with partly filled d bands. It was also given starting structures that our other runs suggested, which other members may have lacked.", "r²SCAN": 6.95, "HSE06": 6.86, "rev-vdW-DF2": 6.64}, {"member": "HfZrO4 (P2_1)", "note": "HSE06's value rests on elemental Zr, and a hybrid is poorly suited to a metal with partly filled d bands. It was also given starting structures that our other runs suggested, which other members may have lacked.", "r²SCAN": 6.99, "HSE06": 6.9, "rev-vdW-DF2": 6.68}, {"member": "ZrO2 (P4_2/nmc)", "note": "HSE06's value rests on elemental Zr, and a hybrid is poorly suited to a metal with partly filled d bands.", "r²SCAN": 6.21, "HSE06": 6.13, "rev-vdW-DF2": 5.98}, {"member": "ZrSiO4 (I4_1/amd)", "note": "HSE06's value rests on elemental Zr, and a hybrid is poorly suited to a metal with partly filled d bands.", "r²SCAN": 8.93, "HSE06": 8.93, "rev-vdW-DF2": 8.29}], "agreement": {"margin": 0.1, "all methods": {"on_each_member's_sign": {"agree": 8, "disagree": 0}, "on_each_pair's_order": {"agree": 22, "disagree": 0, "too_close_to_tell": 6}}, "HSE06 against r²SCAN": {"on_each_member's_sign": {"agree": 8, "disagree": 0}, "on_each_pair's_order": {"agree": 24, "disagree": 0, "too_close_to_tell": 4}, "mean_difference": -0.0513, "mean_absolute_difference_as_percent_of_the_mean_size": 0.8, "mean_absolute_difference_in_changes_between_members_as_percent_of_their_mean_size": 5.3}, "rev-vdW-DF2 against r²SCAN": {"on_each_member's_sign": {"agree": 8, "disagree": 0}, "on_each_pair's_order": {"agree": 22, "disagree": 0, "too_close_to_tell": 6}, "mean_difference": -0.366, "mean_absolute_difference_as_percent_of_the_mean_size": 5.2, "mean_absolute_difference_in_changes_between_members_as_percent_of_their_mean_size": 14.5}}}]}